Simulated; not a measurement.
{"material": "amorphous Ge₂₅Se₆₀Te₁₅", "nominal_atomic_percent": {"Ge": 25.0, "Se": 60.0, "Te": 15.0}, "how_its_cells_were_made": "A learned potential (a NEP) cooled 6 melts of about 100 atoms (starting temperature 1200 K) at 0.7 K/ps, under 0.3 GPa, and another, PET-MAD, annealed them. VASP, in r²SCAN+rVV10 without spin, then relaxed each glass's atoms and volume at 0 K. The melts were cooled under a load, which was chosen to bring six trial glasses near their measured densities. So fast a quench leaves more disorder than a real glass has, and the composition may really crystallise or unmix.", "cell": "Number 4 of 6. One cell's values scatter about the glass's.", "atoms_in_the_cell": {"Ge": 25, "Se": 60, "Te": 15}, "structure": {"method": "A learned potential's quench, last relaxed in r²SCAN+rVV10 by our DFT code.", "cubic_cell_side_angstrom": 14.861, "positions_angstrom": {"Ge": [[0.6, 8.55, 5.77], [11.24, 4.49, 12.26], [14.02, 13.38, 7.96], [3.04, 1.64, 6.21], [2.98, 5.71, 12.76], [0.49, 10.85, 2.94], [13.41, 10.41, 8.06], [13.7, 13.56, 1.16], [13.69, 14.38, 13.14], [11.15, 3.97, 4.84], [7.42, 13.61, 9.42], [14.58, 2.94, 5.81], [9.0, 1.1, 4.49], [11.8, 0.98, 6.59], [5.47, 1.75, 8.99], [5.91, 1.46, 4.12], [6.11, 8.68, 7.57], [10.41, 13.72, 14.36], [5.42, 13.79, 12.29], [10.82, 10.02, 10.11], [11.13, 7.62, 11.79], [6.05, 10.48, 4.28], [14.6, 4.64, 13.41], [5.35, 7.1, 10.6], [3.81, 10.18, 1.5]], "Se": [[5.91, 1.29, 12.38], [1.53, 7.43, 13.59], [10.85, 3.13, 7.04], [10.14, 14.34, 5.82], [1.87, 10.26, 4.76], [5.06, 6.54, 7.36], [5.08, 10.5, 6.47], [9.5, 9.25, 3.87], [14.69, 6.67, 12.14], [12.76, 0.4, 8.69], [5.1, 10.65, 14.42], [7.46, 14.79, 3.1], [13.64, 0.88, 5.12], [11.47, 14.79, 12.52], [8.35, 11.93, 8.06], [3.43, 13.21, 11.23], [1.86, 3.6, 12.98], [6.3, 8.31, 3.31], [9.64, 11.55, 13.69], [11.37, 13.75, 1.7], [12.59, 9.49, 11.64], [3.18, 6.19, 10.45], [5.33, 3.37, 2.83], [5.65, 9.32, 9.82], [0.28, 13.22, 3.01], [10.63, 2.31, 3.21], [1.72, 6.5, 6.18], [5.45, 14.32, 8.37], [8.41, 0.19, 14.43], [4.24, 2.14, 10.99], [9.15, 3.39, 12.25], [1.42, 13.43, 7.24], [13.14, 11.96, 6.27], [13.42, 4.66, 4.6], [13.83, 11.93, 9.87], [14.39, 0.75, 0.22], [9.11, 8.72, 11.12], [7.43, 2.42, 5.68], [4.48, 3.16, 7.32], [13.04, 3.02, 12.66], [0.61, 9.29, 8.04], [6.53, 5.68, 9.01], [8.49, 8.5, 7.17], [6.11, 7.31, 12.82], [4.13, 8.03, 2.44], [8.95, 0.55, 9.78], [13.09, 10.19, 3.18], [1.79, 2.9, 4.65], [9.72, 5.81, 4.39], [0.37, 0.07, 11.49], [2.09, 0.62, 8.14], [11.59, 8.9, 8.1], [1.53, 10.25, 0.88], [13.82, 12.17, 14.09], [4.42, 11.81, 3.13], [7.71, 2.51, 9.23], [4.18, 0.03, 4.9], [7.2, 12.48, 11.51], [5.09, 5.39, 13.82], [11.11, 6.36, 13.79]], "Te": [[14.82, 6.15, 8.11], [2.24, 14.21, 13.28], [8.73, 5.99, 6.79], [9.11, 2.6, 14.68], [8.39, 11.53, 3.94], [11.19, 10.01, 0.15], [5.03, 13.2, 14.8], [9.36, 8.5, 1.42], [10.54, 12.47, 9.3], [14.28, 4.7, 1.13], [1.98, 5.21, 1.82], [13.34, 7.96, 4.38], [3.55, 3.05, 0.98], [11.66, 5.77, 10.04], [0.07, 3.44, 8.33]]}}, "density": {"method": "The volume that VASP's r²SCAN+rVV10 gave after the learned potential's quench.", "known_error": "It was about 4% under the measured density in 32 chalcogenide glasses and films.", "g_per_cm3": 4.28}, "thermal_conductivity": {"method": "Calculated by the harmonic theory of Allen and Feldman, in r²SCAN+rVV10 without spin, by our plane-wave PAW DFT code. That relaxed the cell's atoms again at its volume, to 0.003 eV/Å, and found its force constants by perturbation theory, at 300 eV and Γ. They were interpolated to 4×4×4 wavevectors, with the long-ranged forces of the Born charges. A mode's diffusivity sums its couplings to the others by the heat flux, and we gave that sum's delta function a Gaussian's standard deviation of 0.37 meV, which is four spacings of the lower half of the modes. The modes have Bose–Einstein statistics, and the structure is frozen at every temperature. Anharmonicity, the long free paths of sound waves, any electrons' heat and a film's interfaces are left out.", "known_error": "It usually reads low, and it failed its check on changes. For about 35 chalcogenide glasses and films at room temperature, it gave a median of about 0.75 of the measured value, and 0.6 to 1.15 for eight in ten. Most bulk selenides read about 0.7, as did Ge₂Sb₂Te₅, the best-measured film, while one laboratory's films and two Te-rich glasses mostly read high. It followed the changes among bulk Ge–Ga–Se glasses, but among like tellurides it did worse than assuming none. Other temperatures are unchecked, and many such glasses soften or crystallise below 600 K.", "at_300_k_w_per_m_k": 0.128, "along_x_y_and_z_at_300_k_w_per_m_k": [0.15, 0.12, 0.113], "by_temperature_w_per_m_k": {"100 K": 0.114, "150 K": 0.121, "200 K": 0.125, "250 K": 0.127, "300 K": 0.128, "400 K": 0.129, "500 K": 0.129, "600 K": 0.13}}, "dielectric_response": {"method": "Perturbation theory in r²SCAN+rVV10 by our DFT code, on one shifted k-point, with the ions' part from the harmonic modes at Γ. One soft mode can dominate that part in a cell.", "known_error": "These weren't checked against measurements, and defect levels in a quenched cell's gap can inflate them. In 99 chalcogenide cells the electronic constant was a median 6% above that of a method in VASP, and the static one 9%.", "electronic_dielectric_constant": 6.58, "static_dielectric_constant": 8.95, "mean_born_charges_e": {"Ge": 2.36, "Se": -1.06, "Te": 0.32}}, "run_times": ["r²SCAN+rVV10 relaxation, perturbation theory with a field and Allen–Feldman sums in our DFT code (100 atoms): 2,471 s on 16 vCPUs (AMD EPYC)."]}